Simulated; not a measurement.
{"formula": "Y2Cu3Ga", "space_group": "Fmmm", "property": "Bader charges", "method": {"name": "r²SCAN, with Bader's analysis of the density", "program": "our DFT code", "known_error": "In our tests on over 100 crystals, our DFT code's and VASP's mean charges of an element differed by 0.01 e in the median, and by about 0.3 e at most, in perchlorates, where our DFT code's match a calculation with all the electrons."}, "notes": ["A Bader charge is not an oxidation state: in a salt it's usually smaller, and in an alloy it also counts how the atoms share the space.", "Our own script averages the atoms' charges, and gives any maximum of the density on a bond between two like atoms of a non-metal or metalloid to those atoms.", "Electrons between the atoms, as in an electride, count as an atom's unless the density has a maximum there."], "values": {"mean_charges_e": {"Y": 1.7, "Cu": -0.84, "Ga": -0.89}, "mean_basin_volumes_Å3": {"Y": 15.9, "Cu": 19.8, "Ga": 22.4}}, "structure": {"cell": {"a": 7.339, "b": 8.421, "c": 14.689}, "sites": [["Y", "8f", 0.25, 0.25, 0.25], ["Y", "8g", 0.2405, 0, 0], ["Cu", "8i", 0, 0, 0.1669], ["Cu", "16m", 0, 0.2489, 0.4171], ["Ga", "8i", 0, 0, 0.3345]], "relaxed_in": "r²SCAN", "starting_structure": "a calculated one from the Alexandria database"}, "ground_state": {"method": "r²SCAN", "program": "our DFT code", "energy_above_hull_meV_per_atom": 39, "magnetic_order": "none"}, "run_times": {"this_property": ["Our DFT code, r²SCAN single point with Bader charges (12 atoms, 384 k-points): 54 s on 4 vCPUs (AMD EPYC)."]}}